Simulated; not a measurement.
{"title": "Selective deposition: the packing of a layer of BuSH [butanethiol] on bare Cu(110)", "series": [{"series": "Selective deposition: a layer of BuSH [butanethiol] on each surface", "what_changes": "the surface"}, {"series": "Selective deposition: a layer of each inhibitor on bare Cu(110)", "what_changes": "the inhibitor"}], "layer": "a layer of C₄H₉S from BuSH, held by S–Cu bonds", "equation": "BuSH → C₄H₉S* + ½ H₂", "notation": "A star marks what is bound to the surface.", "method": {"slab": "The slab was cut from the bulk crystal, with 6 atomic layers. The lowest 2 are held at the bulk's places. For this record DFT relaxed all but the 24 held atoms of the slab's 72 (Cu₇₂), in a periodic cell of 10.07 by 10.68 Å at 90° (1.08 nm²) that is 27.5 Å high.", "dft": "Plane-wave PAW DFT, with a cutoff of 510 eV (around which the plane waves fade out), a 2×2 mesh of k-points shifted from Γ by 0.5 and 0.5 of a step, Gaussian smearing of 0.2 eV and a dipole correction. Each gas is one molecule in a box, at the same cutoff. Structures were converged on r²SCAN+rVV10's own forces, nearly always to 0.04 eV/Å, and to 0.1 unless a doubt says otherwise, by our optimiser, in which a learned potential only chooses the next point. Each energy is then a single point with a search for lower electronic states, magnetic ones included. The values in optB88-vdW, rev-vdW-DF2 and RPBE are such single points on r²SCAN+rVV10's structures, and not those methods' own minima or saddles. RPBE has no dispersion term, so can put a state that dispersion binds, as it does a large adsorbed molecule, far too high.", "form": "Its form is the product of a first reaction on the clean face: scission of its S–H bond. Our rule on r²SCAN+rVV10's rates picked it as the likeliest to last, of the forms that were calculated. The hydrogen that it leaves on the face is taken to go as H₂, with no barrier calculated. The fragment may well go on to lose more, which this layer leaves out.", "search": "Molecules were added one at a time, from 693 starts in all, which the potential PET-MAD (PET-MAD-S 1.6, learned from r²SCAN without spin), with D3(BJ) added, relaxed and ranked. The molecules could change their sites, and evenly spaced starts were tried too. The best were also annealed from 450 K with a second learned potential. At each listed coverage DFT took a few steps from the best few of each search, and relaxed the lowest. A lower packing may exist."}, "known_errors": ["This method's transition states missed our check against measurements: r²SCAN+rVV10 put 18 of 19, mostly of small molecules on silicon and metals, lower against the gas than experiments do, and was off by 0.38 eV on average (76% of their mean size, or 3.7 decades in a rate at 250 °C), and rev-vdW-DF2 by 0.30 eV (59%). A second check judged r²SCAN+rVV10's mean errors by pass marks that we fixed beforehand. Its measurements are mostly of small molecules, and its desorptions mostly of weakly bound ones, near 200 K. The 55 free-energy barriers to desorption from metals were 22% off, mostly too high, which passes, but is no better than guessing one value for all (rev-vdW-DF2 was 30% off, mostly too low, and misses). Without Au and Ag r²SCAN+rVV10's error is 32%, which would miss. The 31 on bare oxides and graphite were 18% off, which passes (rev-vdW-DF2 was 29% off, and misses). The 20 prefactors of desorption were 1.5 decades off, mostly too high, which only just passes, but is no better than guessing one value for all. The 16 free-energy barriers to a first reaction on metals were 26% off, mostly too low, which misses (rev-vdW-DF2 was 26% off, mostly too low, and misses). The 14 free-energy barriers to a layer's decomposition on metals were 51% off, mostly too high, which misses, and is no better than guessing one value for all (rev-vdW-DF2 was 50% off, and misses). The worst was four times too high, in a perfect layer that left its fragments no free site, and 3 more layers gave no value. The 10 chances that a precursor reacts at a collision were 4.2 decades off, too high in 8, which misses, and is no better than guessing one value for all (rev-vdW-DF2 was 4.0 decades off, too high in 8, and misses). About half of those references are our estimates from the dose that saturates a face, whereas the calculation is for its best site. The 12 chances that H₂ or CH₄ reacts at a collision with a metal were 1.6 decades off, too high in 12, which passes (rev-vdW-DF2 was 1.0 decades off, too high in 10, and passes). The 43 full layers' densities were 27% off, which misses. On metals the outcome was right for 42 of 43 molecules that react on heating, and 18 of 27 that leave whole, which misses. Another 5 of its slowest cases hadn't ended. No rate was checked for a precursor of Mo, Ru or Hf, on a native oxide, or for any precursor on a layer.", "Of 30 random early layers that were searched again, twice as hard and from another seed, 28 (nine on conductors) were compared in r²SCAN+rVV10, as the other two had since been given another form. The full layer's count changed in 10 (36%), by one molecule in seven and by two in three, so its density is rough. At the same coverage the mean energy of adding moved by 0.05 eV on average (4% of its mean size), either way. The first molecule's moved by over 0.1 eV in five, and by 0.69 eV (32%) at most.", "Every molecule takes one form, that of the first on the clean face, and counts only if it lies about as close to the face as that. Later reactions, such as further bonds to the face or cross-links, are left out, as are the barriers to adding each molecule. The cell holds a whole number of molecules, so the density comes in steps of 0.93 per nm². A real layer has disorder and gaps that so small a cell can't show.", "Energies are electronic ones, extrapolated to no smearing, with no zero-point, thermal or entropy terms and no spin–orbit coupling. They hold for this slab and coverage, and the slab's size wasn't varied for this case.", "These are calculated steps on ideal slabs, and no forecast of whether or where a film grows, even where the methods agree. A rule that we built on such steps called 22 of 50 published cases of selective deposition rightly (44%), where always saying “no selectivity” gets 25."], "coverages": {"about": "An energy of adding is the equation's, for each molecule that was added since the row before, and is negative where that is favourable. Heights are those of each molecule's top atom above the clean face's four highest heavy atoms. The hidden share and the widest opening (a circle's diameter) are of the molecules' van der Waals spheres, seen from straight above. The spacing is the mean distance to the nearest molecule's foot. Charges are Bader's, for each molecule's largest fragment. All but the energies are r²SCAN+rVV10's.", "in_order": [{"molecules": 0, "per_nm2": 0.0, "dipole_e_Å": -0.02, "work_function_eV": 4.49}, {"molecules": 1, "per_nm2": 0.9, "energy_of_adding_eV": {"r²SCAN+rVV10": -2.01, "rev-vdW-DF2": -1.66, "optB88-vdW": -1.75, "RPBE": -0.55}, "bonds_to_the_face": {"S–Cu": {"for_each_molecule": 2.0, "mean_Å": 2.23}}, "heights_Å": [4.2], "spacing_Å": 10.1, "hidden_share": 0.32, "widest_opening_Å": 6.8, "charge_e": -0.38, "dipole_e_Å": 0.22, "work_function_eV": 4.06}, {"molecules": 2, "per_nm2": 1.9, "bonds_to_the_face": {"S–Cu": {"for_each_molecule": 2.0, "mean_Å": 2.24}}, "heights_Å": [4.0, 4.2], "spacing_Å": 6.0, "hidden_share": 0.63, "widest_opening_Å": 4.5, "charge_e": -0.41, "dipole_e_Å": 0.25, "work_function_eV": 3.97}, {"molecules": 3, "per_nm2": 2.8, "bonds_to_the_face": {"S–Cu": {"for_each_molecule": 2.0, "mean_Å": 2.24}}, "heights_Å": [4.1, 4.3, 5.3], "spacing_Å": 4.4, "hidden_share": 0.9, "widest_opening_Å": 1.2, "charge_e": -0.39, "dipole_e_Å": 0.23, "work_function_eV": 3.97}, {"molecules": 4, "per_nm2": 3.7, "bonds_to_the_face": {"S–Cu": {"for_each_molecule": 2.0, "mean_Å": 2.23}}, "heights_Å": [4.9, 4.9, 5.9, 5.9], "spacing_Å": 4.4, "hidden_share": 0.99, "widest_opening_Å": 0.2, "charge_e": -0.38, "dipole_e_Å": 0.33, "work_function_eV": 3.79}, {"molecules": 5, "per_nm2": 4.6, "bonds_to_the_face": {"S–Cu": {"for_each_molecule": 2.0, "mean_Å": 2.24}}, "heights_Å": [6.1, 6.5, 6.7, 6.8, 7.1], "spacing_Å": 4.1, "hidden_share": 0.98, "widest_opening_Å": 0.7, "charge_e": -0.37, "dipole_e_Å": 0.39, "work_function_eV": 3.71}, {"molecules": 6, "per_nm2": 5.6, "is": "the full layer", "bonds_to_the_face": {"S–Cu": {"for_each_molecule": 2.0, "mean_Å": 2.29}}, "heights_Å": [7.0, 7.0, 7.2, 7.2, 7.3, 7.3], "spacing_Å": 3.9, "hidden_share": 0.99, "widest_opening_Å": 0.5, "charge_e": -0.4, "dipole_e_Å": 0.61, "work_function_eV": 3.34}, {"molecules": 7, "per_nm2": 6.5, "is": "one more than the full layer", "bonds_to_the_face": {"S–Cu": {"for_each_molecule": 3.4, "mean_Å": 2.41}}, "heights_Å": [7.4, 7.4, 7.6, 7.6, 7.8, 7.9, 7.9], "spacing_Å": 3.6, "hidden_share": 1.0, "widest_opening_Å": 0.0, "charge_e": -0.44, "dipole_e_Å": 0.91, "work_function_eV": 2.83}]}, "full_layer": {"criterion": "By our own criterion the layer is full once further molecules would each gain over 1.4 eV less than the first, on average. That is, roughly and within bounds of our own, how much more weakly a molecule could bind and still be taken up and stay at 200 °C.", "molecules": 6, "per_nm2": 5.6, "count_by_each_method_among_the_listed_coverages": {"r²SCAN+rVV10": 6, "rev-vdW-DF2": 6, "optB88-vdW": 6, "RPBE": 5}}, "values": [{"quantity": "the energy of adding the first molecule", "eV": {"r²SCAN+rVV10": -2.01, "rev-vdW-DF2": -1.66, "optB88-vdW": -1.75, "RPBE": -0.55}, "agreement": "The slab's 3 methods with dispersion agree on the sign, and span 0.35 eV, or 17% of r²SCAN+rVV10's value. RPBE, without dispersion, has the same sign as r²SCAN+rVV10."}, {"quantity": "the mean energy of adding a molecule, up to the full layer", "eV": {"r²SCAN+rVV10": -1.83, "rev-vdW-DF2": -1.57, "optB88-vdW": -1.71, "RPBE": -0.25}, "agreement": "The slab's 3 methods with dispersion agree on the sign, and span 0.26 eV, or 14% of r²SCAN+rVV10's value. RPBE, without dispersion, has the same sign as r²SCAN+rVV10."}], "notes": ["On a 4×4 mesh of k-points, r²SCAN+rVV10 moves the first molecule's energy by +0.05 eV (2%).", "On a 4×4 mesh of k-points, r²SCAN+rVV10 moves the full layer's mean energy by +0.01 eV (0%)."], "structure": {"about": "The full layer as r²SCAN+rVV10 relaxed it, in Å, without the hydrogens on carbon. The vacuum lies along +z.", "cell_in_the_plane": [[10.07, 0.0], [0.0, 10.68]], "molecules": ["C 7.22 -3.11 18.46; C 7.51 -2.41 17.14; C 6.36 -2.52 16.15; C 6.63 -1.81 14.84; S 5.15 -1.84 13.75", "C 8.98 4.07 18.64; C 9.37 4.80 17.36; C 8.33 4.64 16.26; C 8.71 5.38 14.99; S 7.31 5.34 13.78", "C 2.19 -3.11 18.46; C 2.48 -2.41 17.14; C 1.32 -2.52 16.15; C 1.60 -1.81 14.84; S 0.11 -1.84 13.75", "C 0.53 0.42 18.68; C 1.06 1.22 17.49; C 0.11 1.19 16.30; C 0.65 1.97 15.12; S -0.54 1.92 13.71", "C 3.94 4.07 18.64; C 4.34 4.80 17.36; C 3.30 4.64 16.26; C 3.67 5.38 14.99; S 2.28 5.34 13.78", "C 5.56 0.42 18.68; C 6.10 1.22 17.49; C 5.14 1.19 16.30; C 5.68 1.97 15.12; S 4.50 1.92 13.71"], "atoms_of_the_face_that_they_are_bonded_to": "Cu 7.58 3.64 12.29; Cu 7.59 6.99 12.25; Cu 0.01 0.05 12.39; Cu 0.03 3.51 12.23; Cu 0.04 7.14 12.27; Cu 2.54 3.64 12.29; Cu 2.55 6.99 12.25; Cu 5.05 0.05 12.39; Cu 5.06 3.51 12.23; Cu 5.07 7.14 12.27"}, "run_times": ["search for a layer's packing with the learned potential PET-MAD and D3(BJ), 8 runs (86 to 184 atoms): 371 to 744 s each on 32 vCPUs (AMD EPYC).", "r²SCAN+rVV10 relaxation, with the learned potential PET-MAD choosing the steps, 3 runs (72 to 142 atoms): 54 to 275 s each on 16 vCPUs (AMD EPYC, Intel Xeon).", "r²SCAN+rVV10 single point, with a search for lower electronic states, 10 runs (72 to 170 atoms): 404 to 1,251 s each on 16 vCPUs (AMD EPYC, Intel Xeon).", "anneals by molecular dynamics, and relaxations with a learned potential, and not DFT, 7 runs (86 to 170 atoms): 93 to 200 s each on one shared H100.", "r²SCAN+rVV10 start of a relaxation, with the learned potential PET-MAD choosing the steps, 35 runs (86 to 170 atoms): 70 to 2,350 s each on 16 vCPUs (AMD EPYC, Intel Xeon).", "r²SCAN+rVV10 relaxation of a molecule in the DFT code, with the learned potential PET-MAD choosing the steps, 2 runs (2 to 15 atoms): 13 to 36 s each on 8 vCPUs (AMD EPYC).", "r²SCAN+rVV10 single point of a molecule in the DFT code, with a search for lower electronic states, 2 runs (2 to 15 atoms): 14 to 39 s each on 8 vCPUs (AMD EPYC).", "search for a layer's weakest molecule with the learned potential PET-MAD and D3(BJ) (156 atoms): 127 s on 16 vCPUs (AMD EPYC).", "rev-vdW-DF2 single point, with a search for lower electronic states, 9 runs (72 to 170 atoms): 307 to 1,067 s each on 16 vCPUs (AMD EPYC, Intel Xeon).", "optB88-vdW single point, with a search for lower electronic states, 9 runs (72 to 170 atoms): 244 to 1,059 s each on 16 vCPUs (AMD EPYC, Intel Xeon).", "RPBE single point, with a search for lower electronic states, 9 runs (72 to 170 atoms): 194 to 691 s each on 16 vCPUs (AMD EPYC, Intel Xeon).", "rev-vdW-DF2 single point of a molecule in the DFT code, with a search for lower electronic states, 2 runs (2 to 15 atoms): 14 to 28 s each on 8 vCPUs (AMD EPYC).", "optB88-vdW single point of a molecule in the DFT code, with a search for lower electronic states, 2 runs (2 to 15 atoms): 14 to 29 s each on 8 vCPUs (AMD EPYC).", "RPBE single point of a molecule in the DFT code, with a search for lower electronic states, 2 runs (2 to 15 atoms): 7 to 17 s each on 8 vCPUs (AMD EPYC).", "r²SCAN+rVV10 single point, with a search for lower electronic states, 3 runs (72 to 156 atoms): 824 to 1,575 s each on 32 vCPUs (AMD EPYC, Intel Xeon)."]}